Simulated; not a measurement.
{"formula": "CaTiSiO5", "space_group": "C2/c", "property": "the elastic constants, and the bulk, shear and Young's moduli, in a hybrid", "method": {"name": "small strains in a hybrid, starting from the crystal as relaxed in B3LYP", "program": "dft", "run_in": "B3LYP", "as_run": ["The DFT code strained the relaxed crystal in B3LYP. Its stresses are corrected for a coarse k-mesh by runs of r²SCAN."], "by_quantity": ["bulk modulus: B3LYP, Hill's mean"], "in_general": "The crystal is strained slightly along each independent direction, in the hybrid that relaxed it and its own magnetic order. Each cell's atoms are relaxed on a coarse k-mesh, and r²SCAN's change of stress on a fine one corrects for that, except in a magnetic or correlated insulator, or where a strain nearly closes r²SCAN's gap. The moduli are Hill's means at 0 K. The DFT code relaxes the crystal and each strained cell's atoms, and gives the stresses. Our own scripts combine them and fit the constants."}, "notes": ["The DFT code strained the relaxed crystal in B3LYP. Its stresses are corrected for a coarse k-mesh by runs of r²SCAN."], "values": {"bulk_modulus_in_GPa": 130, "shear_modulus_in_GPa": 79, "Young's_modulus_in_GPa": 196}, "structure": {"cell": {"a": 6.665, "b": 8.736, "c": 7.104, "beta": 114.26}, "sites": [["Ca", "4e", 0, 0.327, 0.25], ["Ti", "4a", 0, 0, 0], ["Si", "4e", 0, 0.6795, 0.25], ["O", "4e", 0, 0.0676, 0.25], ["O", "8f", 0.0956, 0.214, 0.6147], ["O", "8f", 0.187, 0.4372, 0.9042]], "relaxed_in": "B3LYP", "starting_structure": "a calculated one from the Materials Project"}, "notes_on_the_results": {"notes": ["Elastic constants in GPa (atoms relaxed under strains of about 1%, x along a and y in the plane of a and b): C₁₁ = 182, C₁₂ = 78.7, C₁₃ = 63.7, C₂₂ = 324, C₂₃ = 89.9, C₃₃ = 257, C₄₄ = 60.8, C₅₅ = 105, C₆₆ = 77.9, C₁₅ = 39.4, C₂₅ = 7.8, C₃₅ = −18.0, C₄₆ = 18.5.", "A polycrystal, by Hill's mean: bulk modulus 130 GPa, shear modulus 78.6 GPa, Young's modulus 196 GPa, Poisson's ratio 0.25.", "Held at the hybrid's lattice and not its own, and with its atoms relaxed, r²SCAN gives a bulk modulus of 124 GPa and a shear modulus of 76.5 GPa."]}, "run_times": {"this_calculation": ["r²SCAN relaxation in a fixed cell for the elastic constants, 9 runs (16 atoms, 96 k-points): from 7 s (4 steps) to 29 s (5 steps) on 16 vCPUs, summing to 2.4 min.", "B3LYP relaxation in a fixed cell for the elastic constants, 8 runs (16 atoms, 3×3×3 k-mesh): from 11 s (4 steps) to 21 s (3 steps) on 16 vCPUs, summing to 2.1 min.", "r²SCAN single point for the elastic constants, 16 runs (16 atoms): from 7 s (3×3×3 k-mesh) to 22 s (96 k-points) on 4 vCPUs (Intel Xeon), summing to 3.7 min.", "Together these used 86 vCPU-minutes."]}}